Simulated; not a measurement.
{"material": "amorphous Ge₃₅Sb₈Se₅₇", "family": "infrared chalcogenide glasses", "design": {"base": "Se", "second": "Ge", "second_percent": 35, "third": "Sb", "third_percent": 8, "fourth": null, "fourth_percent": 0}, "nominal_atomic_percent": {"Ge": 35.0, "Sb": 8.0, "Se": 57.0}, "method": "A learned potential (a NEP) cooled 6 melts of about 100 atoms (starting temperature 1200 K) at 0.7 K/ps, under 0.3 GPa, and another, PET-MAD, annealed them. r²SCAN+rVV10 then relaxed each glass's atoms and volume at 0 K. The melts were cooled under a load, which was chosen to bring six trial glasses near their measured densities. So fast a quench leaves more disorder than a real glass has, and the composition may really crystallise or unmix. VASP then calculated the cells in r²SCAN+rVV10 at one k-point, without spin. A cell counts as relaxed if no force is over 0.15 eV/Å. A learned potential proposes how the ions follow a strain or a field, and directions in which it slides are pinned. That can leave one cell's modulus a fifth too high. The moduli are Voigt's averages, an upper bound. Neighbours are counted within 0.4 Å of the sum of their covalent radii but not across four-membered rings, and their means are over the atoms. The mean bond length averages each kind of bond's median. The formation energy is from the elements' crystals and molecules, whose runs had their own cutoff and k-meshes, with no correction. The electrons' responses are plain r²SCAN's. The spectrum is of independent electrons on a finer mesh, with the empty bands raised by HSE06's shift. Tauc's line is fitted where α is 100,000 to 400,000 per cm. The index is at 1550 nm, from that spectrum alone. The index leaves out the defects' absorption, below the Tauc gap or under 0.25 eV in r²SCAN. A nearly gapless cell's index can be a fifth from the others'.", "check_against_measurements": {"summary": "Against measurements on chalcogenide films and glasses, this method's mean error, and its root-mean-square error in a change, were: density 3% low and 4% (32 cases, and 1 with no value); Young's modulus 14% low and 20% (32 cases); index 7% high and 11% (18 cases); dielectric constant κ 4% high and 24% (8 cases, and 2 with no value); Tauc gap 22% low and 29% (27 cases). Over amorphous materials of all sorts, they were 1% high and 2% for 50 bond lengths, and 1% high and 13% for 53 coordination numbers. Between like materials the Tauc gap did no better than predicting no change. There were too few cases to judge dielectric constant κ. No formation energy or thermal conductivity was compared.", "properties": {"density": {"bar": "met", "least_change_taken_as_resolved": "10%"}, "Young's modulus": {"bar": "missed, with an error in a change of 20%, against a bar of 13% and 44% for predicting no change", "least_change_taken_as_resolved": "22%"}, "refractive index": {"bar": "missed, with an error in a change of 11%, against a bar of 3.5% and 22% for predicting no change", "least_change_taken_as_resolved": "13%"}, "mean bond length": {"bar": "missed, with an error in a change of 2.7% among films, against a bar of 2% and 22% for predicting no change", "least_change_taken_as_resolved": "4%"}, "mean coordination number": {"bar": "missed, with an error in a change of 13% (15% among films), against a bar of 10% and 69% for predicting no change", "least_change_taken_as_resolved": "17%"}}, "failed": {"Tauc gap, between like materials": "an error in a change of 29%, against a bar of 9% and 24% for predicting no change"}}, "remarks": ["Tauc's line is fitted to the cells' mean r²SCAN spectrum of independent electrons, raised by that much, where α is 100,000 to 400,000 cm⁻¹."], "density_g_per_cm3": {"mean": 4.649, "standard_error": 0.033, "cells": 6}, "youngs_modulus_gpa": {"mean": 20.287, "standard_error": 0.958, "cells": 6}, "refractive_index": {"mean": 3.027, "standard_error": 0.034, "cells": 4}, "static_dielectric_constant": {"mean": 15.806, "standard_error": 1.261, "cells": 4}, "tauc_gap_ev": {"mean": 1.339, "standard_error": 0.042, "cells": 4}, "mean_coordination": {"mean": 2.797, "standard_error": 0.012, "cells": 6}, "mean_bond_length_angstrom": {"mean": 2.482, "standard_error": 0.007, "cells": 6}, "formation_energy_ev_per_atom": {"mean": -0.164, "standard_error": 0.002, "cells": 6}, "reuss_lower_bound_on_youngs_modulus_gpa": 16.938, "neighbours": {"Ge": {"Ge": {"number": 0.4, "median_distance_angstrom": 2.577}, "Sb": {"number": 0.081, "median_distance_angstrom": 2.717}, "Se": {"number": 3.062, "median_distance_angstrom": 2.433}}, "Sb": {"Ge": {"number": 0.354, "median_distance_angstrom": 2.717}, "Sb": {"number": 0.042, "median_distance_angstrom": 2.957}, "Se": {"number": 2.833, "median_distance_angstrom": 2.65}}, "Se": {"Ge": {"number": 1.88, "median_distance_angstrom": 2.433}, "Sb": {"number": 0.398, "median_distance_angstrom": 2.65}}}, "spectrum": {"note": "Near and below the gap it includes the defect states that so fast a quench leaves.", "photon_energy_ev": [0.3, 0.8, 1.3, 1.8, 2.3, 2.8, 3.3, 3.8, 4.3], "epsilon_2": [0.0, 0.007, 0.916, 2.045, 4.589, 7.193, 9.047, 10.264, 10.839]}, "notes_on_the_results": {"remarks": ["HSE06's highest filled and lowest empty levels at Γ, which may be a defect's, lie 1.29, 0.83, 1.30, 1.43 eV apart in the cells. It puts the six levels on each side of the gap 0.42 eV further apart, on average, than r²SCAN does.", "The cells' own indices are 3.121, 3.031, 2.986, 2.970, and those cells' mean density is 4.654 g/cm³."]}, "run_times": ["melt and quench on a learned NEP in LAMMPS, and an anneal on PET-MAD-S 1.6, 6 runs (100 atoms): 913 to 946 s each on 4 vCPUs (AMD EPYC).", "r²SCAN+rVV10 relaxation in VASP, 6 runs (100 atoms): 830 to 3,851 s each on 16 vCPUs (AMD EPYC, Intel Xeon).", "r²SCAN response to a field in VASP, 4 runs (100 atoms): 1,097 to 2,882 s each on 16 vCPUs (AMD EPYC, Intel Xeon).", "r²SCAN+rVV10 force constants in VASP, 4 runs (100 atoms): 608 to 805 s each on 16 vCPUs (AMD EPYC).", "r²SCAN+rVV10 elastic constants in VASP, 6 runs (100 atoms): 646 to 1,319 s each on 16 vCPUs (AMD EPYC, Intel Xeon).", "HSE06 levels in VASP, 4 runs (100 atoms): 105 to 230 s each on 16 vCPUs (AMD EPYC).", "r²SCAN optical spectrum in VASP, 4 runs (100 atoms): 320 to 578 s each on 16 vCPUs (AMD EPYC, Intel Xeon)."]}